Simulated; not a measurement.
{"formula": "Sc4AsTeSe2", "space_group": "P2/m", "property": "Bader charges", "method": {"name": "r²SCAN, with Bader's analysis of the density", "program": "our DFT code", "known_error": "In our tests on over 100 crystals, our DFT code's and VASP's mean charges of an element differed by 0.01 e in the median, and by about 0.3 e at most, in perchlorates, where our DFT code's match a calculation with all the electrons."}, "notes": ["Sites are numbered by element in the order of the structure's list, and are given only where an element's atoms differ by 0.05 e or more.", "A Bader charge is not an oxidation state: in a salt it's usually smaller, and in an alloy it also counts how the atoms share the space.", "Our own script averages the atoms' charges, and gives any maximum of the density on a bond between two like atoms of a non-metal or metalloid to those atoms.", "Electrons between the atoms, as in an electride, count as an atom's unless the density has a maximum there.", "The values leave out spin–orbit coupling."], "values": {"mean_charges_e": {"Sc": 1.59, "As": -1.9, "Te": -1.36, "Se": -1.55}, "charges_of_unlike_sites_e": {"Se1": -1.65, "Se2": -1.46}, "mean_basin_volumes_Å3": {"Sc": 11.7, "As": 30.8, "Te": 35.5, "Se": 30.3}}, "structure": {"cell": {"a": 6.794, "b": 3.931, "c": 6.895, "beta": 109.39}, "sites": [["Sc", "2m", 0.2639, 0, 0.7809], ["Sc", "2n", 0.2467, 0.5, 0.227], ["As", "1a", 0, 0, 0], ["Te", "1f", 0, 0.5, 0.5], ["Se", "1e", 0.5, 0.5, 0], ["Se", "1g", 0.5, 0, 0.5]], "relaxed_in": "r²SCAN", "starting_structure": "a calculated one from the Alexandria database"}, "ground_state": {"method": "r²SCAN", "program": "our DFT code", "energy_above_hull_meV_per_atom": 53, "magnetic_order": "none"}, "run_times": {"this_property": ["Our DFT code, r²SCAN single point with Bader charges (8 atoms, 490 k-points): 13 s on 16 vCPUs (AMD EPYC)."]}}